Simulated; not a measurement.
{"material": "amorphous Al₆₉Hf₂₅Si₆ oxide", "family": "amorphous high-κ oxides", "design": {"base": "Al", "second": "Si", "second_percent": 6, "third": "Hf", "third_percent": 25, "fourth": null, "fourth_percent": 0, "nitrogen": 0}, "nominal_atomic_percent": {"Al": 25.99, "Hf": 9.42, "O": 62.34, "Si": 2.26}, "method": "One cell of this glass, which learned potentials quenched from the melt and DFT then relaxed. One cell's values scatter about the glass's. Springs kept the hot anions from pairing. So fast a quench leaves more disorder than a real glass has, and the composition may really crystallise or unmix. VASP then calculated the cells in r²SCAN+rVV10 at one k-point, without spin. A cell counts as relaxed if no force is over 0.15 eV/Å. A learned potential proposes how the ions follow a strain or a field, and directions in which it slides are pinned. That can leave one cell's modulus a fifth too high. The moduli are Voigt's averages, an upper bound. Neighbours are counted within 1.32 times the cation's usual distance to its three nearest anions, and their means are over the cations. The mean bond length averages each kind of bond's median. The formation energy is from the elements' crystals and molecules, whose runs had their own cutoff and k-meshes, with no correction. The electrons' responses are plain r²SCAN's. The spectrum is of independent electrons on a finer mesh, with the empty bands raised by HSE06's shift. Tauc's line is fitted where α is 30,000 to 200,000 per cm, and no gap is given where it ends well below the cells' lowest transitions. The index is at 633 nm, from ε∞ in a finite field, with that spectrum's dispersion.", "check_against_measurements": {"summary": "Against measurements on dense films and bulk glasses of oxides and oxynitrides, this method's mean error, and its root-mean-square error in a change, were: density 1% low and 5% (45 cases); Young's modulus 18% low and 21% (29 cases); index 1% high and 3% (34 cases); dielectric constant κ 3% low and 37% (76 cases); Tauc gap 13% low and 23% (31 cases, and 1 with no value). Over amorphous materials of all sorts, they were 1% high and 2% for 50 bond lengths, and 1% high and 13% for 53 coordination numbers. No formation energy or thermal conductivity was compared.", "properties": {"density": {"bar": "met", "least_change_taken_as_resolved": "12%"}, "Young's modulus": {"bar": "missed, with an error in a change of 21% (23% among films), against a bar of 11% and 64% for predicting no change", "least_change_taken_as_resolved": "26%"}, "refractive index": {"bar": "missed, with an error in a change of 4.1% among films, against a bar of 3.5% and 19% for predicting no change", "least_change_taken_as_resolved": "7%"}, "dielectric constant κ": {"bar": "missed, with an error in a change of 37% (45% among films), against a bar of 15% and 90% for predicting no change", "least_change_taken_as_resolved": "57%"}, "Tauc gap": {"bar": "missed, with an error in a change of 23%, against a bar of 9% and 39% for predicting no change", "least_change_taken_as_resolved": "26%"}, "mean bond length": {"bar": "missed, with an error in a change of 2.7% among films, against a bar of 2% and 22% for predicting no change", "least_change_taken_as_resolved": "4%"}, "mean coordination number": {"bar": "missed, with an error in a change of 13% (15% among films), against a bar of 10% and 69% for predicting no change", "least_change_taken_as_resolved": "17%"}}}, "atoms_in_the_cell": {"Al": 26, "Hf": 10, "O": 63, "Si": 2}, "density_g_per_cm3": 5.259, "youngs_modulus_gpa": 145.564, "mean_coordination": 5.211, "mean_bond_length_angstrom": 1.911, "formation_energy_ev_per_atom": -3.348, "bulk_modulus_gpa": 120.533, "shear_modulus_gpa": 56.041, "failures": [], "structure_from_the_learned_potential": {"cubic_cell_side_angstrom": 10.398, "positions_angstrom": {"Al": [[9.81, 0.216, 0.995], [3.211, 3.634, 5.765], [6.32, 9.018, 7.194], [3.891, 3.066, 9.266], [4.686, 7.244, 8.65], [7.518, 1.734, 0.335], [1.776, 0.809, 6.108], [3.511, 8.933, 5.807], [0.648, 8.435, 5.483], [4.578, 1.317, 6.959], [7.374, 1.039, 5.88], [8.576, 1.264, 3.507], [2.258, 6.064, 5.135], [7.855, 2.99, 7.75], [8.749, 7.84, 6.489], [6.306, 3.469, 4.891], [1.147, 0.05, 3.117], [1.77, 5.045, 8.4], [5.486, 4.259, 7.54], [1.447, 7.949, 8.101], [10.145, 3.177, 10.186], [9.902, 6.375, 10.068], [4.161, 1.181, 3.71], [3.981, 5.624, 0.516], [2.051, 1.893, 1.331], [0.337, 2.754, 7.109]], "Hf": [[7.205, 8.591, 10.34], [0.889, 3.317, 3.595], [7.523, 8.418, 3.663], [4.869, 0.585, 0.157], [9.635, 10.215, 8.435], [7.181, 4.995, 9.98], [2.162, 8.458, 0.445], [4.34, 8.635, 2.594], [10.387, 7.633, 2.782], [5.425, 6.532, 5.501]], "O": [[0.978, 6.987, 4.393], [1.075, 9.245, 9.27], [0.551, 1.011, 7.354], [8.506, 1.308, 1.736], [0.651, 6.408, 8.702], [4.895, 4.498, 5.5], [3.358, 6.996, 1.435], [4.049, 9.766, 4.325], [6.325, 2.729, 6.683], [4.652, 0.351, 2.242], [9.903, 1.368, 9.94], [1.188, 0.374, 1.245], [5.456, 3.871, 9.323], [7.278, 4.702, 7.928], [2.191, 5.11, 6.667], [4.042, 1.984, 5.297], [7.323, 4.964, 5.085], [9.293, 6.185, 6.372], [2.973, 7.504, 9.048], [4.798, 8.201, 6.719], [9.878, 4.458, 4.317], [8.562, 7.081, 2.628], [5.485, 2.836, 3.388], [0.808, 3.151, 1.424], [2.437, 1.646, 3.092], [2.421, 4.462, 4.256], [3.966, 9.253, 0.488], [0.509, 7.169, 0.9], [7.709, 10.362, 4.378], [6.902, 4.423, 1.527], [6.525, 8.832, 1.791], [7.73, 2.34, 4.647], [8.045, 9.005, 7.759], [6.85, 0.255, 10.085], [5.754, 7.488, 3.669], [5.961, 0.197, 6.499], [5.79, 8.624, 8.883], [4.259, 4.279, 1.586], [2.09, 8.89, 2.56], [4.671, 1.334, 8.727], [3.2, 0.076, 6.78], [2.116, 7.973, 6.448], [2.983, 4.718, 9.644], [1.295, 10.008, 4.892], [9.42, 4.76, 0.045], [3.275, 2.022, 0.178], [9.907, 9.585, 2.563], [5.932, 2.206, 0.951], [9.079, 9.393, 10.319], [9.373, 8.388, 4.826], [8.196, 6.857, 9.876], [8.379, 1.251, 7.367], [3.788, 3.199, 7.455], [0.743, 3.541, 8.644], [10.327, 1.514, 3.675], [8.045, 2.942, 9.57], [7.073, 7.852, 5.807], [4.996, 5.957, 7.486], [1.522, 2.596, 5.742], [10.321, 8.614, 7.142], [9.239, 3.582, 6.64], [5.456, 6.377, 10.139], [3.643, 7.055, 4.74]], "Si": [[5.621, 3.516, 1.901], [8.894, 4.869, 5.575]]}}, "structure_relaxed_by_dft": {"cubic_cell_side_angstrom": 10.389, "positions_angstrom": {"Al": [[9.795, 0.215, 0.992], [3.207, 3.627, 5.759], [6.314, 9.016, 7.188], [3.898, 3.055, 9.266], [4.677, 7.243, 8.633], [7.521, 1.735, 0.326], [1.777, 0.802, 6.104], [3.509, 8.915, 5.807], [0.648, 8.418, 5.483], [4.57, 1.316, 6.957], [7.363, 1.053, 5.875], [8.568, 1.262, 3.504], [2.261, 6.053, 5.132], [7.847, 2.998, 7.743], [8.739, 7.842, 6.48], [6.3, 3.47, 4.878], [1.133, 0.05, 3.124], [1.768, 5.032, 8.39], [5.479, 4.255, 7.536], [1.445, 7.938, 8.096], [10.148, 3.176, 10.178], [9.897, 6.375, 10.057], [4.141, 1.164, 3.717], [3.971, 5.628, 0.516], [2.054, 1.881, 1.331], [0.322, 2.738, 7.1]], "Hf": [[7.196, 8.58, 10.33], [0.897, 3.305, 3.595], [7.52, 8.416, 3.643], [4.877, 0.577, 0.164], [9.632, 10.202, 8.432], [7.182, 4.997, 9.969], [2.149, 8.481, 0.45], [4.324, 8.613, 2.598], [10.386, 7.632, 2.783], [5.426, 6.524, 5.488]], "O": [[0.976, 6.966, 4.394], [1.075, 9.248, 9.251], [0.561, 1.001, 7.354], [8.498, 1.312, 1.735], [0.652, 6.396, 8.69], [4.889, 4.492, 5.497], [3.357, 7.001, 1.445], [4.047, 9.751, 4.331], [6.324, 2.725, 6.67], [4.625, 0.353, 2.242], [9.883, 1.371, 9.938], [1.189, 0.36, 1.237], [5.456, 3.868, 9.317], [7.269, 4.709, 7.913], [2.193, 5.097, 6.657], [4.025, 1.979, 5.296], [7.314, 4.968, 5.069], [9.286, 6.188, 6.362], [2.967, 7.505, 9.048], [4.797, 8.186, 6.722], [9.871, 4.455, 4.303], [8.555, 7.079, 2.607], [5.473, 2.839, 3.389], [0.807, 3.139, 1.422], [2.421, 1.632, 3.097], [2.428, 4.452, 4.249], [3.966, 9.239, 0.496], [0.515, 7.165, 0.898], [7.707, 10.356, 4.387], [6.903, 4.424, 1.522], [6.526, 8.85, 1.794], [7.721, 2.347, 4.632], [8.035, 9.003, 7.751], [6.858, 0.251, 10.07], [5.755, 7.471, 3.652], [5.954, 0.203, 6.494], [5.781, 8.624, 8.877], [4.26, 4.285, 1.586], [2.068, 8.88, 2.57], [4.669, 1.331, 8.723], [3.199, 0.068, 6.782], [2.117, 7.956, 6.445], [2.981, 4.712, 9.635], [1.291, 9.993, 4.892], [9.417, 4.757, 0.043], [3.288, 2.021, 0.192], [9.88, 9.583, 2.557], [5.935, 2.198, 0.954], [9.076, 9.376, 10.31], [9.369, 8.376, 4.813], [8.195, 6.858, 9.855], [8.385, 1.264, 7.356], [3.788, 3.19, 7.449], [0.745, 3.528, 8.631], [10.315, 1.505, 3.683], [8.032, 2.95, 9.556], [7.065, 7.849, 5.797], [4.985, 5.95, 7.479], [1.51, 2.588, 5.731], [10.311, 8.596, 7.138], [9.228, 3.585, 6.628], [5.449, 6.377, 10.127], [3.642, 7.058, 4.736]], "Si": [[5.62, 3.513, 1.898], [8.888, 4.87, 5.562]]}}, "run_times": ["melt and quench on the learned potential PET-MAD-S 1.6 (with VASP's single points, to correct its pressure), 6 runs (98 to 101 atoms): 7,484 to 10,276 s each on 4 vCPUs (AMD EPYC).", "r²SCAN+rVV10 relaxation in VASP, 6 runs (98 to 101 atoms): 191 to 364 s each on 16 vCPUs (AMD EPYC, Intel Xeon).", "r²SCAN response to a field in VASP, 4 runs (98 to 101 atoms): 1,026 to 1,222 s each on 16 vCPUs (AMD EPYC).", "r²SCAN+rVV10 force constants in VASP, 4 runs (98 to 101 atoms): 420 to 683 s each on 16 vCPUs (AMD EPYC, Intel Xeon).", "r²SCAN+rVV10 elastic constants in VASP, 6 runs (98 to 101 atoms): 625 to 1,049 s each on 16 vCPUs (AMD EPYC, Intel Xeon).", "HSE06 levels in VASP, 4 runs (98 to 101 atoms): 89 to 199 s each on 16 vCPUs (AMD EPYC, Intel Xeon).", "r²SCAN optical spectrum in VASP, 4 runs (98 to 101 atoms): 449 to 706 s each on 16 vCPUs (AMD EPYC, Intel Xeon)."]}